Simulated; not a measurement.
{"step": "Ta(N(CH3)2)* + H* → Ta* + HN(CH3)2*", "face": "TaSi₂(10-12)", "about": "Part of a network of reactions for the thermal atomic layer deposition of TaSi2 on itself. The slab was cut from the crystal at rev-vdW-DF2's lattice (a = 4.800, c = 6.586 Å), and is 7.6 Å thick, with its lowest 52% of atoms held and Si outermost. In rev-vdW-DF2 it had the lowest surface energy of 24 endings of 6 low-index faces that aren't polar, each in its smallest cell, at chemical potentials midway between those of the film's equilibria with its two neighbouring solids. In rev-vdW-DF2's tests of this slab with Cl, CO and an adatom, a finer k-mesh than the energies' moved an energy of adsorption by up to 0.009 eV (0.6%), a wider cell (where the site was the same) by 0.01 eV (0.7%), and more held layers by 0.06 eV (3.8%), where the percentages are of those energies' mean size.", "method": "Plane-wave PAW DFT in our DFT code. rev-vdW-DF2 made the structures and vibrations, from starts that learned potentials proposed, and r²SCAN+rVV10, optB88-vdW and RPBE are single points on those structures. optB88-vdW is close kin to rev-vdW-DF2, so their agreement shows little, and RPBE has no dispersion, so it binds large fragments too weakly. A star marks what is adsorbed. Each fragment is alone in its cell on a clean face, where a film that grows is crowded and rough. Energies are electronic, with no zero-point energy unless they say so. The slab is Ta27Si60, with its lowest 45 atoms held, in a cell of 1.53 nm² by 25 Å, with a dipole correction. Its k-mesh is 2×2 shifted for structures and 3×3 shifted for energies, which are extrapolated from a Gaussian smearing of 0.2 eV. Each energy had a search for lower electronic states. rev-vdW-DF2's also tested for a magnet, and the other methods have spin only where it found one. Wavenumbers are with the slab held still, so by the reduced mass the stretch of a bond to one of its atoms is too low, by up to about half where that atom is much the lighter. Reactants and products are each at their lowest found, and apart, from runs that aren't among those timed here. Atoms count as bonded within 1.22 times the sum of their covalent radii plus 0.1 Å, and hollows of different stacking aren't told apart.", "search": "The learned potential PET-MAD began 18 scans and 40 guesses with the bonds half made, and refined the lowest, which it also tried at 24 other places. Another learned potential climbed from 32 copies of the lowest tops. DFT tried 2 of the lowest paths, and a lower one may exist. Moves between sites and conformers are taken to be faster than the step. One calculator jumped between all these structures, which is the likely cause of any warning on its trajectory's energy.", "known_errors": ["Against 15 barriers of small molecules on Ru, Rh, Ir and NiAl, derived from measurements (three are those of functionals that match molecular beams, one of them RPBE), the mean absolute error was 0.41 eV (46% of the mean size) in rev-vdW-DF2, 0.50 (55%) in r²SCAN+rVV10, 0.35 (39%) in optB88-vdW and 0.16 (18%) in RPBE. On average rev-vdW-DF2 put the 7 from the gas 0.56 eV (77%) too low, the 5 splittings on the surface 0.29 eV (31%) too low and the 3 recombinations 0.28 eV (22%) too high. In rev-vdW-DF2, 29 differences between them of over 0.2 eV (0.87 on average) were 58% off, and 86% had the right sign. So rev-vdW-DF2 missed our pass mark (0.2 eV and 25%, with differences under 50% off and 85% right in sign). RPBE met it. Trends between faces are barely tested. No measured case had a halogen, a precursor or a large ligand, or was on Mo or a silicide.", "In all 26 whole reactions that were checked against tabulated enthalpies (of metal halides, carbonyls and RuO₄), all four methods put the way from the gaseous precursor to the film too far uphill, by a mean 1.6 to 1.9 eV a molecule (47% to 57% of the mean size). Their spread doesn't show this error, and how it's shared among the steps is unknown.", "A random 162 steps were searched again on PET-MAD alone, about three times as hard and from another seed. In rev-vdW-DF2 its top was over 0.1 eV lower (about 14% of a typical barrier) in 24, and that much higher in 11. Only 10 of the lower ones were converged saddles that lead to the products, and those were at most 0.5 eV lower.", "As a test of the program alone, VASP made r²SCAN+rVV10 single points on the same structures for 1099 steps of smaller fragments without spin. Its barriers differed from our DFT code's by a mean 0.004 eV (0.6% of their mean size), and by at most 0.03."], "outcome": "The top is a saddle that was converged on DFT's forces, with a negative curvature along its mode. DFT relaxations from its two sides gave the structures before and after it. Those could stop at 0.05 eV/Å, so either may be a shelf and no true minimum. It's the highest point of a path of several stages, not all of which DFT followed.", "top_above_the_reactants_eV": {"r²SCAN+rVV10": 2.11, "optB88-vdW": 1.85, "RPBE": 1.82}, "reaction_energy_eV": {"rev-vdW-DF2": 1.1, "r²SCAN+rVV10": 1.21, "optB88-vdW": 1.11, "RPBE": 1.18, "range": "0.11 eV, 10% of their mean size (0.11 eV without RPBE)", "signs": "agree"}, "rates": {"about": "By transition-state theory, at kT/h over the highest in free energy of the top and the two sides, with no tunnelling, diffusion or count of equivalent paths. Where two fragments meet, a constant is per site, and is to be multiplied by both coverages. The adsorbate's atoms vibrate harmonically on a rigid slab, with imaginary modes and those under 50 cm⁻¹ raised to that, which understates the entropy of what is loosely bound.", "°C": [200, 300, 400], "forward": {"rev-vdW-DF2_zero_point_change_to_the_top_eV": 0.12, "rev-vdW-DF2_prefactor_over_the_top_at_300_°C_per_s": "1.1e+13", "log10_rate_constant_per_s": {"rev-vdW-DF2": [-8.3, -4.6, -1.9], "r²SCAN+rVV10": [-10.7, -6.6, -3.6], "optB88-vdW": [-7.9, -4.2, -1.7], "RPBE": [-7.7, -4.0, -1.5], "range": [3.0, 2.6, 2.1], "range_without_RPBE": [2.8, 2.4, 1.9]}}, "backward": {"rev-vdW-DF2_zero_point_change_to_the_top_eV": -0.08, "rev-vdW-DF2_prefactor_over_the_top_at_300_°C_per_s": "2.5e+13", "log10_rate_constant_per_s": {"rev-vdW-DF2": [5.8, 7.2, 8.1], "r²SCAN+rVV10": [4.6, 6.2, 7.3], "optB88-vdW": [6.3, 7.6, 8.5], "RPBE": [7.3, 8.4, 9.2], "range": [2.7, 2.2, 1.9], "range_without_RPBE": [1.7, 1.4, 1.2]}}}, "in_rev-vdW-DF2": {"apart": {"Ta(N(CH3)2)*": "Ta to 5 Si and 2 Ta", "H*": "H to 1 Si and 1 Ta", "Ta*": "Ta to 5 Si and 2 Ta", "HN(CH3)2*": "N to 1 Si"}, "along_the_path": {"before": {"eV_against_the_top_on_the_structures_mesh": -0.69, "parting_Ta1–C2_Å": 2.89, "forming_N6–H11_Å": 1.03, "bonded": "Ta to 5 Si and 2 Ta; N to 1 Si"}, "top": {"eV_against_the_top_on_the_structures_mesh": 0.0, "parting_Ta1–C2_Å": 4.26, "forming_N6–H11_Å": 1.02, "bonded": "Ta to 5 Si and 2 Ta"}, "after": {"eV_against_the_top_on_the_structures_mesh": -0.66, "parting_Ta1–C2_Å": 5.5, "forming_N6–H11_Å": 1.04, "bonded": "Ta to 5 Si and 2 Ta; N to 1 Si"}}, "at_the_top": {"bonds_to_the_slab_Å": {"Ta1–Si(s)": [2.44, 2.53, 2.61, 2.65, 2.71], "Ta1–Ta(s)": [2.99, 3.18]}, "own_bonds_Å": {"C2–N6": 1.45, "N6–C7": 1.45}, "bader_charge_e": 0.6, "bader_charges_e": {"Ta1": 0.59, "C2": 0.34, "N6": -0.98, "C7": 0.34}, "work_function_eV": {"clean": 4.94, "with_it": 4.27}, "d_band_centre_of_the_bonded_atoms_when_clean_eV": 0.62, "largest_move_of_a_slab_atom_Å": 0.3, "wavenumbers_cm-1": "69i 43 55 68 89 96 114 135 158 229 257 368 687 922 1002 1062 1131 1146 1222 1382 1405 1412 1416 1431 1447 1459 2834 2853 2866 2939 2981 3004 3398", "structure_Å": "Ta1 0.00 0.00 0.74; C2 1.73 -3.31 2.78; H3 2.69 -3.17 2.26; H4 1.91 -3.24 3.88; H5 1.07 -2.47 2.50; N6 1.12 -4.55 2.37; C7 -0.14 -4.86 3.04; H8 -0.51 -5.84 2.70; H9 -0.06 -4.87 4.15; H10 -0.89 -4.10 2.76; H11 1.78 -5.33 2.46; Si(s) -0.13 0.18 -1.69; Ta(s) -2.51 -0.71 -0.72; Ta(s) 0.64 2.73 -0.76; Si(s) 1.71 -1.36 -0.69; Si(s) -0.75 -2.49 -0.01; Si(s) 2.37 0.96 0.03; Si(s) -1.76 1.72 0.15"}}, "run_times": ["a search for a fragment's poses with the learned potential PET-MAD (97 atoms): 1,609 s on 16 vCPUs (Intel Xeon).", "a search for a step's saddles with the learned potential PET-MAD (98 atoms): 3,781 s on 16 vCPUs (Intel Xeon).", "rev-vdW-DF2 search for a saddle and its ends in our DFT code, with the learned potential PET-MAD choosing the steps, 2 runs (98 atoms): 883 to 1,421 s each on 16 vCPUs (Intel Xeon).", "rev-vdW-DF2 relaxation of a slab in our DFT code (87 atoms): 36 s on 16 vCPUs (AMD EPYC).", "rev-vdW-DF2 single point on a slab in our DFT code, with a search for lower electronic states, 3 runs (87 to 98 atoms): 24 to 767 s each on 16 vCPUs (AMD EPYC, Intel Xeon).", "r²SCAN+rVV10 single point on a slab in our DFT code, with a search for lower electronic states, 2 runs (87 to 98 atoms): 135 to 499 s each on 16 vCPUs (AMD EPYC, Intel Xeon).", "optB88-vdW single point on a slab in our DFT code, with a search for lower electronic states, 2 runs (87 to 98 atoms): 43 to 67 s each on 16 vCPUs (AMD EPYC).", "RPBE single point on a slab in our DFT code, with a search for lower electronic states, 2 runs (87 to 98 atoms): 48 to 122 s each on 16 vCPUs (AMD EPYC, Intel Xeon).", "searches for saddles and their ends with a learned potential, and not DFT (98 atoms): 27 s on one shared H100.", "rev-vdW-DF2 force constants of an adsorbate by finite differences in our DFT code, 2 runs (98 atoms): 860 to 1,807 s each on 16 vCPUs (Intel Xeon)."]}